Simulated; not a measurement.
{"formula": "VGaAl", "space_group": "Cmmm", "property": "orbital make-up of the electronic states", "method": {"name": "r²SCAN, with Löwdin's projections of the states", "program": "our DFT code", "known_error": "In our tests on 61 crystals, our DFT code and VASP agreed within 0.05 eV on a centre and 1 point on a share nine times in ten, but another choice of orbitals often changes a share by 10 to 60% of itself, and typically moves a centre by 0.1 eV, or by 0.3 for an early metal's d and 0.7 for a metal's p."}, "notes": ["Our DFT code projects the states on free atoms' orbitals, made orthogonal by Löwdin's method, and our own script averages over energy, so counts and shares are approximate.", "A shell's centre is the mean energy of the middle 80% of its filled states, over all its element's atoms, and its marks are the means around their 10% and 90% points. Its count includes its share of the bonds, so a formally empty shell has one too.", "Energies are from the Fermi level, and states are counted down to −17 eV. A shell may have gaps between its marks, so its centre is a mean and needn't be a level. Weight in a distant band can pull a mark far out, and the centre too.", "Densities of states are of both spins, and are converged to about 5%, except beside narrow peaks and in dips. Those at the Fermi level are averaged over about 0.1 eV, so beside a steep edge they take in its tail.", "The rest of the states lies in shells that aren't named, such as most elements' outer s, or in no orbital, as between the atoms. Most metals' empty p shells aren't projected on, so their neighbours' counts and shares take in part of that weight."], "values": {"filled_shells": {"V 3d": {"electrons_per_atom": 4.0, "centre_eV": -1.59, "lower_mark_eV": -4.1, "upper_mark_eV": -0.4}, "Ga 4s": {"electrons_per_atom": 1.1, "centre_eV": -6.72, "lower_mark_eV": -9.7, "upper_mark_eV": -2.6}, "Ga 4p": {"electrons_per_atom": 2.3, "centre_eV": -3.38, "lower_mark_eV": -7.7, "upper_mark_eV": -0.9}, "Al 3p": {"electrons_per_atom": 2.1, "centre_eV": -3.51, "lower_mark_eV": -8.2, "upper_mark_eV": -0.9}}, "states_at_the_fermi_level_per_eV_per_atom": 0.32, "mean_states_per_eV_per_atom_in_ranges_from_the_fermi_level": {"−1.5 to 0 eV": 0.74, "−0.3 to 0 eV": 0.46, "0 to 0.3 eV": 0.28, "0 to 1.5 eV": 0.59}, "shares_at_the_fermi_level_percent": {"V 3d": 69, "Ga 4p": 11, "Al 3p": 10, "Ga 4s": 3, "the rest": 6}, "states_at_the_fermi_level_per_eV_per_atom_of_its_element": {"V 3d": 0.66, "Ga 4s": 0.031, "Ga 4p": 0.11, "Al 3p": 0.096}}, "structure": {"cell": {"a": 5.333, "b": 12.847, "c": 2.684}, "sites": [["V", "4g", 0.2415, 0, 0], ["Ga", "4j", 0, 0.3532, 0.5], ["Al", "4j", 0, 0.1542, 0.5]], "relaxed_in": "r²SCAN", "starting_structure": "a calculated one from the Alexandria database"}, "ground_state": {"method": "r²SCAN", "program": "our DFT code", "energy_above_hull_meV_per_atom": 94, "magnetic_order": "none"}, "notes_on_the_results": {"notes": ["Within 1.5 eV of the Fermi level the density of states, per eV and atom and averaged over about 0.1 eV, is highest (1.28) at the upper end of that range. Within 1.5 eV of the Fermi level it is lowest (0.26) at +0.10 eV."]}, "run_times": {"this_property": ["Our DFT code, r²SCAN single point with density of states (6 atoms, 637 k-points, 4,056-point k-mesh for the density of states): 21 s on 16 vCPUs (Intel Xeon)."]}}